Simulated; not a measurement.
{"formula": "LiPaCl5", "space_group": "C2/c", "property": "magnetic ground state among collinear orders", "method": {"name": "r²SCAN+rVV10", "program": "dft", "known_error": "On compounds of Ce, Yb and the actinides in our tests, it told rightly whether a magnet has a net moment or is an antiferromagnet in 29 of 41, and gave moments to 30 of 43 that have no magnetic order. Its competing phases and elements may have used any of our builds. Put on one zero, their energies agreed within 0.13 meV per atom in nine of ten, but about one magnetic run in fifty ended in another state."}, "notes": ["The moments are spins alone, and a site's is that within a sphere whose radius is about 0.4 of its atom's shortest bond.", "The values with spin–orbit coupling rest on a further run, with no atom moved and the spins started along c. All the others leave it out.", "Few compounds of Pa have been made, so a missing competing phase is likelier than usual.", "A partly filled 5f shell has several states in r²SCAN, and a calculation can end in one that is up to 0.1 eV per atom above the lowest, with another gap and another ranking of the magnetic orders.", "The moments on protactinium are the spins alone, without the orbital moment, which opposes the spin and is usually as large or larger. The real moments on protactinium, and their order, may be quite different, or they may vanish.", "r²SCAN puts the filled 5f levels of protactinium too high and the empty ones too low, so the real gap may be much wider than r²SCAN's, as it was by 1.5 to 2 eV in our tests of three dioxides.", "With spin–orbit coupling a gap in r²SCAN+rVV10 is usually too narrow, so it needn't be nearer the real one than the gap without."], "caution": "Some of these results are doubtful; see the notes after them.", "values": {"magnetic_order": "antiferromagnetic", "kind_of_order_is_decided_in_this_method": false, "net_moment_μB_per_formula_unit": 0.0, "site_moments_μB": {"Pa": [0.92, -0.92]}, "with_spin_orbit": {"sizes_of_spin_moments_μB": {"Pa": 0.85}}, "without_it_on_the_same_k_points": {"sizes_of_spin_moments_μB": {"Pa": 0.92}}, "list_of_orders": [{"order": "the ground state's order (spins opposed in all of the Pa–Pa pairs at 5.25 Å, all at 6.80 Å and none at 6.86 Å)", "energy_meV_per_magnetic_atom": -0.5}, {"order": "spins opposed in all of the Pa–Pa pairs at 5.25 Å, none at 6.80 Å and all at 6.86 Å", "energy_meV_per_magnetic_atom": -0.4}, {"order": "spins opposed in half of the Pa–Pa pairs at 5.25 Å, half at 6.80 Å and none at 6.86 Å", "energy_meV_per_magnetic_atom": -0.2}, {"order": "spins opposed in half of the Pa–Pa pairs at 5.25 Å, half at 6.80 Å and half at 6.86 Å", "energy_meV_per_magnetic_atom": -0.2}, {"order": "parallel spins", "energy_meV_per_magnetic_atom": 0}]}, "structure": {"cell": {"a": 10.344, "b": 9.012, "c": 10.196, "beta": 118.53}, "sites": [["Li", "4e", 0, 0.1549, 0.25], ["Pa", "4c", 0.25, 0.25, 0], ["Cl", "4e", 0, 0.6655, 0.25], ["Cl", "8f", 0.123, 0.3138, 0.1614], ["Cl", "8f", 0.1624, 0.0262, 0.4688]], "relaxed_in": "r²SCAN+rVV10", "starting_structure": "a calculated one from the Alexandria database"}, "ground_state": {"method": "r²SCAN+rVV10", "program": "dft", "energy_above_hull_meV_per_atom": 71}, "notes_on_the_results": {"notes": ["By their coarse meshes of k-points, the list's energies can be several meV off.", "The lowest orders that were compared lie within 1 meV per magnetic atom of each other, so in this method the crystal would order only below about 10 K, if at all, unless other pairs of spins couple more strongly.", "The magnetic order is undecided, since the lowest states are too close to rank with confidence. One of them has a net moment of 1.0 μB per formula unit, and the values are for another. Spins are opposed in all of the Pa–Pa pairs at 5.25 Å and in all at 6.80 Å. The spins form alternating (001) layers, 4.5 Å apart. The pairs that Cl bridges at over 140° are Pa–Cl–Pa at 5.25 Å (148°), all opposed.", "This is the lowest state found from 13 collinear starts. The list's distances and energies, per Pa, are from rougher runs with fewer k-points, on the structure relaxed from parallel spins. With the full k-points, and relaxed only where that promised a gain, this state lies 0.5 meV per Pa below parallel spins. Relaxing this order promised next to no gain, so its structure is the one to which the parallel start relaxed. The gap depends on the order: in r²SCAN+rVV10 and on the same k-points, another state, with a net moment of 1.0 μB per formula unit, has a gap that is 0.16 eV narrower. The list leaves out further states, from −0.2 up."]}}